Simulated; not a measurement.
{"formula": "Co2MnGe", "space_group": "Fm-3m", "property": "phonon-limited electrical resistivity", "method": {"name": "Harmonic phonons and their coupling to each spin's electrons by linear response in PBEsol, without spin–orbit coupling, and then the Boltzmann equation with the spins held in the ground state's order, whose result our own script scales to the converged plasma energies", "program": "dft", "known_error": "It leaves out magnons and disorder of the spins, and in our tests it gave 0.24 to 0.79 times the measured resistivities of seven magnets that are ordered at 300 K, and Fe's current a polarisation of 21%, against 77% measured in a film (arXiv:2412.20531)."}, "notes": ["The mesh of phonons stands for a supercell 12 Å wide.", "The current is shared between the spins by Ziman's formula, as if only phonons scattered, and no collision flipped a spin.", "Magnons and disorder of the spins are left out. They add to the resistivity and mix the two spins' currents, the more so the nearer the ordering temperature is, which isn't calculated here.", "A magnet's phonons are interpolated plainly, with no correction from the mesh for the Fermi surface, which can put λ a fifth or more off.", "These numbers are for spins that are held in order, which can itself make directions differ. If the real crystal orders only below 300 K, or not at all, then at 300 K its current isn't polarised, and any disordered moments may scatter more than the phonons do.", "It's in PBEsol since the DFT code's linear response in r²SCAN doesn't take magnets.", "The remaining notes are on the crystal's structure and ground state.", "r²SCAN can give a metal moments that are too large, or that the real one lacks, and can choose the wrong order."], "caution": "Some of these results are doubtful; see the notes after them.", "structure": {"cell": {"a": 5.685}, "sites": [["Co", "8c", 0.25, 0.25, 0.25], ["Mn", "4a", 0, 0, 0], ["Ge", "4b", 0.5, 0.5, 0.5]], "relaxed_in": "r²SCAN", "starting_structure": "a calculated one from the Materials Project"}, "values": {"resistivity_300K_microohm_cm": 11, "current_weighted_mean_free_path_300K_nm": 13, "currents_spin_polarisation_towards_the_majority_percent": 100, "carriers_by_spin": {"majority": {"plasma_energy_eV": 4.6, "states_at_fermi_level_per_eV_per_atom": 0.31, "electron_phonon_coupling_lambda": 0.21, "transport_electron_phonon_coupling": 0.21}, "minority": {"has_next_to_no_states_at_fermi_level": true}}}, "measured": ["The measured Curie temperature is 905 K (quoted by Ouardi et al., Physical Review B, 2011).", "Measured: resistivity 48 μΩ cm (L21 Heusler, 295 K, four-point contact)."], "ground_state": {"method": "r²SCAN", "program": "dft", "energy_above_hull_meV_per_atom": 0, "magnetic_order": "ferromagnetic"}, "notes_on_the_results": {"notes": ["The values aren't for the structure given, but for the one to which it relaxes again in PBEsol, where its volume is 1.7% smaller. The moments within its atoms' spheres are 5% smaller than the ground state's, and its net moment is 5.00 μB per formula unit, against the ground state's 5.02.", "Any mean free path isn't scaled to the converged plasma energies, and its convergence wasn't checked. With an eighth of the points on the mesh for the Fermi surface, the resistivity differs by 5%. For any spin that carries much of the current, the full mesh's density of states is within 3% of the converged one. The phonons' own mesh wasn't refined. The phonons were calculated directly at none of the wavevectors that would double the primitive cell, so an instability there could be missed."]}, "run_times": {"this_property": ["PBEsol single point (4 atoms, 6×6×6 k-mesh, spin-polarised): 3 s on 4 vCPUs (AMD EPYC).", "PBEsol relaxation, 2 runs (4 atoms, spin-polarised): 7 s (9×9×9 k-mesh, 5 steps) and 16 s (17×17×17 k-mesh, 4 steps) on 4 vCPUs (AMD EPYC).", "PBEsol DFPT electron–phonon coupling with its ground state and Boltzmann resistivity (4 atoms, 9×9×9 k-mesh, 3×3×3 q-mesh, 24×24×24 fine k- and q-mesh, spin-polarised): 8.3 min on 16 vCPUs (AMD EPYC).", "Together these used 2.3 vCPU-hours."]}}